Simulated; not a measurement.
{"formula": "FeTiSbO6", "space_group": "P4_2nm", "property": "refractive index and optical absorption", "method": {"name": "r²SCAN+U by independent particles, moved to HSE06's gap, without excitons, local fields, phonons or spin–orbit coupling", "program": "dft", "known_error": "We have no test on magnets, and in our tests on 54 other crystals with direct gaps over 1.2 eV, it missed the refractive index measured below the gap by 3% on average."}, "notes": ["In a magnet one shift for all transitions is crude, and those within an ion's own shell, which colour many such crystals, are missing. If p, d or f levels of Sb form a band edge, spin–orbit coupling mixes them, which can brighten a weak or forbidden transition, though not one that parity forbids, and can shrink the spread between polarisations.", "The onsets share the error of HSE06's gap. In our tests on 44 magnetic insulators of 3d metals, HSE06 missed the measured gap, mostly an edge of absorption, by 0.7 eV on average, and was usually too wide.", "The remaining notes are on the crystal's structure and ground state.", "In our tests on oxides, the gap in r²SCAN with a U missed measured ones by 0.5 eV on average, and was about as often too wide as too narrow.", "r²SCAN+U can choose the wrong magnetic order, or give one to a crystal that really has none."], "caution": "Some of these results are doubtful; see the notes after them.", "values": {"refractive_index_at_long_wavelengths": 2.2, "electronic_permittivity": 4.83, "refractive_index_at_589_nm": 2.29, "refractive_index_at_589_nm_by_polarisation": {"across c": 2.24, "along c": 2.37}, "birefringence_at_long_wavelengths": 0.129, "birefringence_at_589_nm": 0.135, "abbe_number": 18, "onset_of_direct_absorption_at_1_per_μm_eV": 3.71, "onset_above_band_gap_eV": 0.56, "onset_of_direct_absorption_at_10_per_μm_eV": 4.1, "direct_absorption_at_589_nm_per_μm": 0, "efficiency_of_an_ideal_solar_cell_0.5_μm_thick_by_direct_absorption_percent": 0.6}, "structure": {"cell": {"a": 4.633, "c": 9.134}, "sites": [["Fe", "2a", 0, 0, 0], ["Ti", "2a", 0, 0, 0.3304], ["Sb", "2a", 0, 0, 0.6666], ["O", "4c", 0.1919, 0.1919, 0.4989], ["O", "4c", 0.1963, 0.1963, 0.171], ["O", "4c", 0.1983, 0.1983, 0.8299]], "relaxed_in": "r²SCAN+U (U = 2.5 eV on Fe and 1.4 eV on Ti)", "starting_structure": "a calculated one from the Materials Project"}, "ground_state": {"method": "r²SCAN+U", "program": "dft", "energy_above_hull_meV_per_atom": 6, "magnetic_order": "antiferromagnetic"}, "notes_on_the_results": {"notes": ["Every transition is moved up by 0.99 eV, which makes the least direct gap 3.15 eV, as in HSE06. That is also its band gap.", "The transition across r²SCAN+U's least direct gap is forbidden or nearly so: its Kane energy 2|p|²/m is under 0.01 eV. The first transition at that point whose mean Kane energy is 1 eV or more lies 2.32 eV higher.", "Direct absorption that is under 1 per μm, but can still matter in a thick piece, begins at the least direct gap of 3.15 eV.", "Some polarisation reaches 1 per μm at 3.66 eV, and at 3.77 eV all of them do, a spread of 0.11 eV.", "Up to 10 eV, the mean ε₂, smoothed, has peaks of 6.6 at 5.6 eV and 4.7 at 7.8 eV.", "Sunlight (AM1.5G) offers 1.2 mA/cm² above the band gap of 3.15 eV, of which a film 500 nm thick on a mirror, with no reflection at its front, absorbs 0.2. With only the radiative loss of a perfect absorber with that gap, a film's efficiency would be 0.6%.", "The order of its spins splits polarisations that the given structure makes alike, so the spread of the onsets is unsure, and the birefringence may owe something to that order."]}, "run_times": {"this_property": ["HSE06 single point with band energies (36 atoms, 45 k-points, bands at 7 k-points, spin-polarised): 2.9 min on 32 vCPUs (AMD EPYC).", "r²SCAN+U single point with independent-particle optics, 2 runs (36 atoms, 96 k-points, spin-polarised): 2.5 min (1 k-point for the optics, 88 empty bands) and 47 min (132 empty bands) on 16 vCPUs (AMD EPYC).", "Together these used 15 vCPU-hours."]}}